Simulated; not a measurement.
{"material": "amorphous SiO₂/largely crystalline HfO₂ with an oxide layer of 75% Ge and 25% Ba", "family": "dipole layers between amorphous silica and largely crystalline hafnia", "design": {"dopant": "Ba", "codopant": "Ge", "share": 75}, "added_cations_1e14_per_cm2": {"Ba": 1.81, "Ge": 5.44}, "method": "Learned potentials made this structure. NEP89 quenched the two films, and PET-MAD relaxed them, and then, with every mass set to 25 u, melted the middle of the stack at 5000 K, held it at 3200 K for 4.5 ps, cooled it to 1400 K in 9 ps and then to 100 K, and relaxed it. r²SCAN at 500 eV (PAW, Γ point, dipole correction) then relaxed it for up to 12 steps, towards 0.12 eV/Å. Atoms tagged 0 stayed where the potentials put them, and those tagged 2 moved as one body. The undoped stacks' and crystalline oxides' values were calculated beforehand in the DFT code, with the same PAW files. A threshold shift is the vacuum step of a blank, which is the same stack with a layer of HfO₂, less this stack's.", "check_against_measurements": "This method missed its check: for six elements, differences between mean shifts were 0.32 V off, where 0.25 was allowed and predicting no change gives 0.44. That supports a large change's direction, and not its size. The other quantities are unchecked. No measured shift was compared for Ba. No measured shift was compared for Ge.", "limits": "There is no silicon channel, gate metal or fixed charge, and the layer was put at the interface by hand. The potentials have no explicit long-range electrostatics. PET-MAD's energies favour large dipoles more than r²SCAN's do, so it probably exaggerates differences between layers. The slab's free faces can set its gap. The melt's height is fixed by an assumed volume for each oxide, which the added thickness mostly repeats.", "note": "This is one small glass. Its step scatters from glass to glass by 0.6 to 1.2 V, depending on the layer, so only the mean of many is a prediction. A state's shares are as the DFT code divides it among the atoms, and another division would give other shares.", "zero_of_the_shifts": "The blank only adds HfO₂ to HfO₂, which should shift nothing, yet its vacuum step lies 0.26 ± 0.05 V from that of the stack with no layer, for an unknown cause. So the zero of these shifts is unsure by about that much, and those from the blank were mostly more negative than the measured ones.", "threshold_shift_of_all_cells_V": {"mean": -0.513, "standard_error": 0.077, "cells": 126, "mean_from_the_stack_with_no_layer": -0.243}, "r2SCAN": {"vacuum_step_hafnia_less_silica_eV": -2.201, "slab_gap_eV": 3.59, "highest_filled_state_shares": {"O": 0.93, "Si": 0.04, "Hf": 0.0, "Ba": 0.03, "Ge": 0.0}, "lowest_empty_state_shares": {"O": 0.4, "Si": 0.0, "Hf": 0.59, "Ba": 0.0, "Ge": 0.01}, "threshold_shift_V": 0.521, "largest_force_left_eV_per_angstrom": 0.08, "dopants": {"Ba": {"effective_coordination_number": 6.79, "oxygen_bond_angstrom": 2.799, "share_of_its_oxygens_on_Si": 0.53, "share_of_its_oxygens_on_Hf": 0.47}, "Ge": {"effective_coordination_number": 4.11, "oxygen_bond_angstrom": 1.769, "share_of_its_oxygens_on_Si": 0.55, "share_of_its_oxygens_on_Hf": 0.27}}, "Si_O_Si_bridges": 39, "oxygens_on_one_Si": 18, "O_O_bonds": 0}, "structure_from_the_learned_potentials": {"cell_angstrom": [10.5, 10.5, 30.0], "elements": "O O Si O O Si O Si Si O O O Si O O O O O O O O O O Si O O O O O Si Si O Si Si O O O O Si O O O O Si Si O Si Si Si O O Si Si O Si O O O Si O O O Si O Si O O Si O O O Si O O Hf O O O Hf O Hf O O O O O O Hf O O Hf O O O O O Hf O Hf O Hf O Hf O Hf Hf O Hf Hf Hf O Hf O O Hf O O Hf O Hf O Hf O O O O O O O O Hf Hf O Hf O O O O Hf O Hf O O O Ba O O O O O Ge O O Ge Ge Ge Ba Ge Ge O O O O O O O", "tags": "1011100100000111101111000110011001011110001000101000001011010010000110101212212112111221121111211222112222122221212121221122122111121112222112121111111111111111111111", "positions_angstrom": [[6.094, 8.277, 17.641], [4.267, 9.809, 9.073], [4.615, 1.597, 11.117], [0.689, 9.857, 18.508], [3.312, 5.68, 19.451], [1.011, 0.326, 7.026], [6.202, 9.382, 7.153], [7.94, 2.032, 13.554], [4.406, 6.244, 7.495], [1.91, 1.123, 5.924], [3.037, 5.492, 7.885], [6.726, 3.792, 5.465], [10.164, 8.204, 6.913], [1.148, 6.474, 10.292], [7.67, 5.315, 14.12], [4.172, 8.116, 11.545], [6.677, 3.905, 10.194], [7.624, 4.59, 7.883], [3.2, 9.369, 13.742], [5.665, 0.438, 17.346], [4.405, 3.0, 11.987], [3.393, 1.458, 10.055], [8.337, 10.475, 8.143], [10.288, 6.881, 9.455], [7.386, 8.302, 9.192], [1.702, 3.997, 9.573], [7.52, 9.076, 11.728], [5.408, 3.419, 7.747], [9.9, 5.67, 8.449], [3.488, 9.47, 12.199], [6.596, 9.693, 16.946], [10.489, 1.35, 7.731], [3.357, 1.663, 6.451], [2.051, 5.182, 10.612], [8.288, 2.269, 6.812], [2.172, 4.593, 12.171], [3.715, 5.316, 10.561], [1.838, 6.274, 16.267], [7.718, 7.849, 10.703], [9.252, 4.658, 5.961], [2.946, 2.609, 7.732], [0.332, 9.541, 6.3], [2.386, 9.781, 10.975], [2.288, 4.052, 8.06], [7.985, 3.82, 6.493], [8.599, 2.178, 9.447], [7.422, 2.49, 10.55], [4.647, 9.438, 7.532], [2.872, 10.462, 9.575], [0.233, 6.815, 6.278], [1.908, 10.267, 8.25], [6.268, 4.406, 8.736], [8.918, 1.454, 8.05], [4.84, 5.424, 6.129], [3.831, 4.527, 12.002], [10.433, 8.205, 8.527], [10.261, 6.559, 14.929], [6.12, 1.5, 10.508], [7.622, 9.087, 7.807], [6.678, 6.655, 11.136], [4.16, 0.255, 6.679], [5.475, 5.844, 8.703], [9.696, 2.777, 15.856], [4.175, 7.852, 7.285], [10.364, 5.351, 6.916], [8.543, 8.26, 6.754], [1.026, 4.237, 7.059], [0.586, 7.332, 16.098], [6.471, 9.579, 15.328], [4.233, 2.712, 5.535], [8.051, 2.582, 12.026], [5.255, 3.833, 6.15], [9.66, 1.412, 16.709], [6.69, 0.714, 24.475], [6.935, 2.471, 20.365], [6.693, 4.214, 24.484], [1.439, 0.712, 24.475], [7.986, 0.464, 20.077], [2.734, 9.455, 24.106], [4.91, 9.551, 19.493], [6.992, 5.874, 20.412], [9.46, 2.462, 22.716], [5.562, 0.935, 20.874], [0.351, 2.382, 18.935], [8.366, 2.55, 18.853], [9.132, 7.714, 24.527], [6.738, 5.961, 22.523], [4.587, 4.256, 18.548], [3.155, 8.277, 17.709], [6.735, 9.464, 22.518], [1.576, 6.098, 20.352], [0.223, 0.636, 20.882], [2.971, 0.516, 17.277], [7.625, 6.811, 16.207], [6.739, 2.471, 22.521], [1.24, 8.826, 15.88], [9.569, 4.083, 19.31], [1.487, 5.958, 22.523], [2.737, 2.458, 24.109], [6.691, 7.715, 24.476], [6.675, 9.498, 20.463], [10.136, 7.483, 17.396], [7.986, 9.461, 24.101], [4.207, 9.457, 22.716], [0.073, 0.712, 23.001], [7.987, 2.46, 24.105], [8.441, 5.702, 18.856], [7.987, 5.961, 24.108], [2.736, 5.956, 24.11], [0.072, 7.711, 23.002], [3.88, 7.708, 24.533], [4.341, 0.938, 18.926], [3.885, 4.206, 24.535], [8.215, 4.161, 20.822], [5.321, 7.708, 23.005], [0.274, 7.642, 20.819], [4.209, 5.959, 22.722], [9.45, 0.805, 18.576], [1.439, 7.708, 24.478], [0.076, 4.212, 23.006], [3.292, 2.817, 19.479], [1.366, 9.414, 20.438], [9.132, 0.709, 24.526], [9.458, 9.462, 22.71], [2.729, 7.907, 20.386], [3.88, 0.703, 24.528], [1.489, 2.468, 22.522], [2.711, 0.441, 20.19], [0.544, 4.239, 20.864], [5.677, 2.555, 18.756], [4.387, 7.588, 19.184], [5.326, 4.211, 23.009], [5.653, 4.232, 20.768], [1.65, 2.208, 20.406], [9.346, 2.375, 14.307], [4.212, 2.461, 22.722], [1.485, 9.459, 22.519], [9.135, 4.209, 24.529], [5.321, 0.709, 23.003], [5.558, 7.556, 20.935], [8.249, 7.531, 17.946], [1.442, 4.211, 24.483], [0.768, 5.177, 18.54], [9.46, 5.961, 22.719], [4.596, 6.998, 15.614], [8.138, 9.724, 17.61], [6.747, 2.781, 14.432], [5.98, 7.908, 13.591], [8.67, 8.322, 14.016], [9.191, 7.155, 10.613], [5.368, 7.045, 12.188], [4.682, 5.557, 12.954], [7.822, 7.913, 19.944], [7.262, 9.237, 13.548], [7.074, 4.236, 15.457], [8.532, 6.735, 14.725], [4.506, 0.943, 14.928], [1.581, 4.688, 17.016], [2.013, 9.562, 17.288], [8.546, 3.838, 16.367], [5.672, 4.55, 16.402], [4.493, 0.341, 12.148], [7.47, 0.495, 13.48], [5.724, 5.99, 18.798], [3.202, 4.117, 17.085], [0.6, 3.594, 16.063]]}, "structure_after_r2SCAN": {"cell_angstrom": [10.5, 10.5, 30.0], "elements": "O O Si O O Si O Si Si O O O Si O O O O O O O O O O Si O O O O O Si Si O Si Si O O O O Si O O O O Si Si O Si Si Si O O Si Si O Si O O O Si O O O Si O Si O O Si O O O Si O O Hf O O O Hf O Hf O O O O O O Hf O O Hf O O O O O Hf O Hf O Hf O Hf O Hf Hf O Hf Hf Hf O Hf O O Hf O O Hf O Hf O Hf O O O O O O O O Hf Hf O Hf O O O O Hf O Hf O O O Ba O O O O O Ge O O Ge Ge Ge Ba Ge Ge O O O O O O O", "tags": "1011100100000111101111000110011001011110001000101000001011010010000110101212212112111221121111211222112222122221212121221122122111121112222112121111111111111111111111", "positions_angstrom": [[6.233, 7.955, 17.392], [4.267, 9.809, 9.073], [4.612, 1.548, 11.097], [0.729, 9.447, 18.308], [3.312, 5.251, 19.419], [1.011, 0.326, 7.026], [6.202, 9.382, 7.153], [8.221, 1.701, 13.464], [4.406, 6.244, 7.495], [1.91, 1.123, 5.924], [3.037, 5.492, 7.885], [6.726, 3.792, 5.465], [10.164, 8.204, 6.913], [1.146, 6.455, 10.295], [7.794, 4.827, 14.022], [4.157, 8.049, 11.602], [6.682, 3.879, 10.192], [7.624, 4.59, 7.883], [3.161, 9.43, 13.726], [5.718, 0.071, 17.253], [4.406, 2.939, 11.985], [3.364, 1.437, 10.064], [8.337, 10.475, 8.143], [10.288, 6.881, 9.455], [7.386, 8.302, 9.192], [1.688, 3.978, 9.566], [7.356, 8.944, 11.705], [5.408, 3.419, 7.747], [9.9, 5.67, 8.449], [3.482, 9.438, 12.189], [6.698, 9.401, 16.766], [10.489, 1.35, 7.731], [3.357, 1.663, 6.451], [2.039, 5.152, 10.613], [8.288, 2.269, 6.812], [2.17, 4.548, 12.166], [3.711, 5.253, 10.542], [1.912, 5.904, 16.074], [7.67, 7.754, 10.67], [9.252, 4.658, 5.961], [2.946, 2.609, 7.732], [0.332, 9.541, 6.3], [2.391, 9.734, 10.96], [2.288, 4.052, 8.06], [7.985, 3.82, 6.493], [8.599, 2.178, 9.447], [7.409, 2.448, 10.534], [4.647, 9.438, 7.532], [2.863, 10.442, 9.574], [0.233, 6.815, 6.278], [1.908, 10.267, 8.25], [6.268, 4.406, 8.736], [8.918, 1.454, 8.05], [4.84, 5.424, 6.129], [3.823, 4.46, 11.977], [10.433, 8.205, 8.527], [10.338, 6.143, 14.725], [6.099, 1.474, 10.447], [7.622, 9.087, 7.807], [6.638, 6.546, 11.09], [4.16, 0.255, 6.679], [5.475, 5.844, 8.703], [9.959, 2.404, 15.702], [4.175, 7.852, 7.285], [10.364, 5.351, 6.916], [8.543, 8.26, 6.754], [1.026, 4.237, 7.059], [0.644, 6.937, 15.886], [6.659, 9.52, 15.148], [4.233, 2.712, 5.535], [8.049, 2.402, 12.004], [5.255, 3.833, 6.15], [9.804, 1.012, 16.494], [6.694, 0.292, 24.287], [6.991, 2.016, 20.177], [6.697, 3.791, 24.297], [1.443, 0.29, 24.288], [7.993, 0.058, 19.902], [2.738, 9.032, 23.919], [4.914, 9.111, 19.318], [7.008, 5.493, 20.21], [9.464, 2.04, 22.528], [5.574, 0.496, 20.702], [0.377, 1.989, 18.728], [8.376, 2.11, 18.626], [9.136, 7.292, 24.34], [6.742, 5.538, 22.336], [4.627, 3.844, 18.536], [3.172, 7.862, 17.551], [6.739, 9.042, 22.33], [1.534, 5.674, 20.187], [0.212, 0.226, 20.682], [3.01, 0.1, 17.139], [7.719, 6.431, 16.01], [6.743, 2.048, 22.334], [1.27, 8.439, 15.667], [9.549, 3.681, 19.023], [1.491, 5.536, 22.336], [2.741, 2.036, 23.921], [6.695, 7.293, 24.289], [6.686, 9.082, 20.274], [10.197, 7.081, 17.193], [7.99, 9.038, 23.914], [4.211, 9.034, 22.528], [0.077, 0.29, 22.814], [7.991, 2.038, 23.918], [8.44, 5.334, 18.652], [7.991, 5.539, 23.921], [2.74, 5.534, 23.923], [0.076, 7.289, 22.815], [3.884, 7.286, 24.346], [4.35, 0.511, 18.784], [3.889, 3.784, 24.348], [8.212, 3.745, 20.566], [5.325, 7.286, 22.818], [0.251, 7.234, 20.64], [4.213, 5.536, 22.535], [9.499, 0.405, 18.358], [1.443, 7.286, 24.291], [0.08, 3.789, 22.818], [3.288, 2.392, 19.318], [1.35, 9.009, 20.244], [9.135, 0.286, 24.339], [9.462, 9.04, 22.522], [2.699, 7.496, 20.238], [3.883, 0.281, 24.341], [1.493, 2.046, 22.334], [2.707, 0.024, 20.034], [0.512, 3.821, 20.661], [5.697, 2.136, 18.643], [4.326, 7.179, 19.067], [5.33, 3.788, 22.822], [5.647, 3.851, 20.586], [1.633, 1.801, 20.218], [9.634, 2.2, 14.124], [4.216, 2.038, 22.534], [1.489, 9.037, 22.332], [9.139, 3.787, 24.342], [5.325, 0.286, 22.816], [5.577, 7.146, 20.76], [8.309, 7.169, 17.743], [1.446, 3.788, 24.296], [0.81, 4.767, 18.339], [9.463, 5.539, 22.532], [4.838, 6.362, 15.607], [8.244, 9.39, 17.427], [7.034, 2.258, 14.482], [6.033, 7.688, 13.644], [8.722, 7.876, 13.779], [9.169, 7.118, 10.601], [5.373, 6.975, 12.196], [4.689, 5.459, 12.934], [7.84, 7.511, 19.758], [7.401, 8.997, 13.514], [7.328, 3.763, 15.416], [8.609, 6.312, 14.513], [4.475, 0.808, 14.887], [1.712, 4.341, 16.854], [2.05, 9.147, 17.071], [8.875, 3.505, 16.32], [5.917, 4.04, 16.336], [4.534, 0.275, 12.105], [8.139, 0.121, 13.382], [5.703, 5.636, 18.606], [3.37, 3.88, 16.964], [0.922, 3.105, 15.905]]}, "run_times": ["melt and quench of 2 cells with the learned potential PET-MAD, 64 runs (166 atoms): 2,185 to 6,612 s each on 4 vCPUs (AMD EPYC, Intel Xeon).", "r²SCAN relaxation, 128 runs (166 atoms): 106 to 1,053 s each on 16 vCPUs (AMD EPYC, Intel Xeon).", "HSE06 single point, 4 runs (166 atoms): 388 to 528 s each on 16 vCPUs (AMD EPYC)."]}